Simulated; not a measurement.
{"formula": "Rb3CaMn2F9", "space_group": "P-3m1", "property": "altermagnetism and spin splitting", "method": {"name": "r²SCAN+U (U = 1.7 eV on Mn)", "program": "dft", "known_error": "Its classing of a given order agreed with a second analysis for all 137 antiferromagnets in our tests, so it is as sure as the calculated order and structure."}, "notes": ["In the calculated order, spins are opposed in all of the Mn–Mn pairs at 4.26 Å and in none at 6.09 Å. The real crystal's pattern can be another.", "The remaining notes are on the crystal's structure and ground state.", "In our tests on five chlorides and bromides, the gap in r²SCAN with a U was up to 1.5 eV too narrow. We have tested no fluoride, whose gap may be several eV too narrow.", "r²SCAN+U can choose the wrong magnetic order, or give one to a crystal that really has none."], "values": {"is_altermagnet": false, "largest_spin_moment_within_a_sphere_μB": 4.25}, "structure": {"cell": {"a": 6.091, "c": 7.469}, "sites": [["Rb", "1a", 0, 0, 0], ["Rb", "2d", "1/3", "2/3", 0.3289], ["Ca", "1b", 0, 0, 0.5], ["Mn", "2d", "1/3", "2/3", 0.8385], ["F", "3e", 0.5, 0, 0], ["F", "6i", 0.1712, 0.8288, 0.6736]], "relaxed_in": "r²SCAN+U (U = 1.7 eV on Mn)", "starting_structure": "a calculated one from the Alexandria database"}, "ground_state": {"method": "r²SCAN+U", "program": "dft", "energy_above_hull_meV_per_atom": 1, "magnetic_order": "antiferromagnetic"}, "notes_on_the_results": {"notes": ["It isn't an altermagnet, since an inversion takes one spin's atoms to the other's, which makes the two spins' bands the same at every k-point. None of the orders that were searched is one."]}}